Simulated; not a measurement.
{"material": "amorphous Si₀.₆Zr₀.₄O₂ on Si", "family": "amorphous insulators on silicon, germanium and other cubic channels", "design": {"channel": "Si", "host": "Si", "guest": "Zr", "share": 0.4, "nitrogen": 0}, "what": "band alignment of amorphous Si₀.₆Zr₀.₄O₂ and Si(001), as the mean of 10 stacks", "method": "A stack is periodic, with two abrupt interfaces on Si(001), and has no native oxide, interlayer, hydrogen or fixed charge. The insulator has just enough extra anions to take the electrons of the faces' cut bonds. The insulator was melted and quenched between the faces by the learned potential PET-MAD, with every mass set to 25 u, under restraints that keep the channel whole, its back bonds free of anions, the anions apart and the film unpolarised. Then r²SCAN relaxed it for up to about eight steps at one k-point, with the channel's inner planes held, and lined up the two sides by the potentials at their atoms. The insulator's edges are medians over 6 cells of the glass alone, which PET-MAD quenched and r²SCAN relaxed. They are from PBE0 with 1/ε∞ of exact exchange, in one snapshot of PET-MAD's zero-point and 300 K vibrations. The channel's edges are HSE06's at r²SCAN's lattice, with the valence edge raised as spin–orbit coupling raises r²SCAN's. The code is our DFT code, but for the channel's lattice and spin–orbit shift and the glass's ε∞, which are VASP's. The optical permittivity is from r²SCAN in VASP.", "check_against_measurements": {"summary": "This method failed its check, against internal photoemission from one group on 12 channels and photoemission from seven groups on silicon. Between channels, a change in the insulator's conduction edge over the channel's valence edge was 0.68 eV off (root mean square), where 0.5 was allowed and predicting no change gives 0.70. A change of insulator was 0.69 eV off for electrons, against 0.64, and 0.87 for holes, against 0.92. Without silica, both were about twice as far off as predicting no change. Against internal photoemission, the conduction edges of insulators other than silica lay 0.5 eV too low on silicon, on average, and 0.5 eV too high on germanium. Barriers for holes were 0.7 eV too high on average, and Al₂O₃'s and HfO₂'s on silicon 0.9 to 2.3 eV too high. Nine of the alloy channels weren't compared, SiGe among them. The channel's gap, which the barrier for electrons subtracts, is unchecked, as are the density, the permittivity and the bonds.", "properties": {}}, "caveats": ["The potential feels no long-range field, and it sets where the ions near the interface end up, and so the interface's dipole. Melting eight pairs again in r²SCAN moved their mean barriers by up to 0.7 eV, and the standard errors leave that out.", "A stack has a gap if r²SCAN gives it over 0.3 eV at its one k-point. The others are averaged in, and the mean is unsound if they are the majority.", "By our own rule, a cell is partly crystallised if its cations' strongest Bragg peak is over half a perfect crystal's. Glassy ones have 0.15 to 0.4 of it, and some lie between.", "The hybrid's gaps of these glasses can miss those of real films by about 2 eV either way. Silica's is 9.9 eV against a measured 8.9 (Afanas'ev and Stesmans, 2000)."], "against_photoemission": "This very pair wasn't compared. In the check's Si₀.₆Hf₀.₄O₂ on Si, the insulator's conduction edge over the channel's valence edge is 0.28 eV above one group's measured value, and the barrier for holes is 1.22 eV above one group's measured value. In the check's SiO₂ on Si, the insulator's conduction edge over the channel's valence edge is 0.11 eV below the median of 3 series of measurements (whose values span 0.2 eV), and the barrier for holes is 1.13 eV above the median of 5 series of measurements (whose values span 0.5 eV). This design may miss by another amount.", "percent_of_stacks_with_a_gap": 100.0, "channel_gap_ev": 1.117, "values": {"electron_barrier_ev": 2.07, "hole_barrier_ev": 4.562, "insulator_gap_ev": 7.749, "density_g_cm3": 3.211, "optical_permittivity": 2.837}, "standard_errors_of_sampling": {"electron_barrier_ev": 0.098, "hole_barrier_ev": 0.151, "insulator_gap_ev": 0.125, "density_g_cm3": 0.059, "optical_permittivity": 0.039}, "standard_deviation_between_stacks_ev": 0.287, "with_the_glass_edges_from": {"r2scan": {"electron_barrier_ev": 1.187, "hole_barrier_ev": 2.889}, "hse06": {"electron_barrier_ev": 1.485, "hole_barrier_ev": 3.679}, "dielectric_dependent_pbe0_at_rest": {"electron_barrier_ev": 2.21, "hole_barrier_ev": 4.725}}, "partly_crystallised_but_counted_with_the_rest": {"stacks": "0 of 10", "cells_of_the_glass": "0 of 6"}, "definitions": "The barrier for holes is the channel's valence edge less the insulator's, and that for electrons is the insulator's conduction edge less the channel's. By our own rule, the glass's valence edge passes over one filled level for every 20 anions, which in oxides usually puts it 0.2 to 0.7 eV under the highest, and with nitrogen can put it further. Its conduction edge passes over up to as many empty levels that are spread over fewer than ten atoms.", "run_times": ["r²SCAN and HSE06 on the channel's crystal in our DFT code (8 atoms): 26 s on 16 vCPUs (Intel Xeon).", "melt, quench and vibrations of the glass with PET-MAD, 6 runs (105 atoms): 914 to 1,838 s each on 4 vCPUs (AMD EPYC, Intel Xeon).", "r²SCAN relaxation of the glass in our DFT code, 6 runs (105 atoms): 167 to 313 s each on 16 vCPUs (AMD EPYC).", "levels of the glass in our DFT code, once with HSE06 and twice with dielectric-dependent PBE0, 6 runs (105 atoms): 193 to 270 s each on 16 vCPUs (AMD EPYC).", "melt and quench of the insulator on the channel with PET-MAD, 10 runs (224 atoms): 1,053 to 1,274 s each on 16 vCPUs (AMD EPYC).", "r²SCAN relaxation of the stack in our DFT code, 10 runs (224 atoms): 107 to 397 s each on 16 vCPUs (AMD EPYC, Intel Xeon)."]}